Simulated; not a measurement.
{"formula": "Cu2ZrTe3", "space_group": "C2/m", "property": "point defect", "of": {"defect": "Cu vacancy", "site": ["Cu", "4i", 0.2857, 0, 0.576]}, "method": {"name": "HSE06 supercell at one k-point, with the atoms held where r²SCAN+rVV10 left them after a search in PBEsol, and corrected for its size", "program": "VASP 6.6.1, with our DFT code for the band gap and the permittivities, and pydefect 0.10.1 for the correction", "known_error": "This sort of defect wasn't checked systematically, but donors' levels deeper than 0.1 eV were 0.3 eV from measured ones on average, and anion vacancies' 0.5 eV; those tests had no host whose gap r²SCAN closes."}, "notes": ["A shallow level's depth isn't the hybrid's own, since the model takes its mass and permittivity from the study in r²SCAN.", "The remaining notes are on the crystal's structure and ground state.", "r²SCAN+rVV10 puts Cu's and Ag's filled d levels too high, so such a compound's gap is typically 0.6 to 1.1 eV too narrow, and can close."], "caution": "Some of these results are doubtful; see the notes after them.", "structure": {"cell": {"a": 20.375, "b": 4.062, "c": 7.289, "beta": 98.83}, "sites": [["Cu", "4i", 0.0487, 0, 0.1482], ["Cu", "4i", 0.2857, 0, 0.576], ["Zr", "4i", 0.3539, 0, 0.9493], ["Te", "4i", 0.079, 0, 0.8171], ["Te", "4i", 0.2499, 0, 0.2204], ["Te", "4i", 0.4154, 0, 0.6372]], "relaxed_in": "r²SCAN+rVV10", "starting_structure": "a calculated one from the Materials Project"}, "values": {"host_band_gap_eV": 0.3, "stable_charges": [0, -1], "transition_levels": [{"charges": "0/-1", "above_valence_band_eV": 0.02, "below_conduction_band_eV": 0.28, "kind": "shallow acceptor"}]}, "ground_state": {"method": "r²SCAN+rVV10", "program": "our DFT code", "energy_above_hull_meV_per_atom": 0, "magnetic_order": "none"}, "notes_on_the_results": {"notes": ["Charges from +1 to −1 were calculated, in a supercell of 48 atoms whose images lie 10.9 Å apart. There, at one mean-value k-point, away from Γ, VASP relaxed eight defect structures with PBEsol, and then, with r²SCAN+rVV10, the best at each charge that the defect held. A relaxation stops, often at its first step in the second functional, once it is predicted to gain under 4 meV more in the first or 8 meV in the second, and that gain is counted. One that runs out of steps may have up to 50 meV left. The size correction (after Kumagai and Oba) uses a static permittivity of 11 to 21 by axis, from our DFT code's perturbation theory with r²SCAN. That functional gives this crystal next to no gap, so the permittivity is a rough one, from a coarse k-mesh that avoids the points of high symmetry, and with the response to a field in HSE06. Of two sites it is on the one that is lowest at a charge of −1, by 0.62 eV in PBEsol. Its other charges were started only there, and on another site its levels may differ.", "VASP then ran HSE06 on two of the defect's structures and on the perfect cell, with the atoms held. Those are the states that were stable in r²SCAN or might become so, and the hybrid hasn't tested any other charge. The valence-band top is the perfect cell's highest level, moved by r²SCAN's step from its k-point to the true top, and the gap of 0.3 eV is HSE06's by our DFT code. Spin–orbit coupling is left out, and may narrow that gap by up to a few tenths of an eV.", "As the Fermi level rises through the gap, the defect's charge goes from 0 to −1. (0/−1) is shallow: no deeper state of its hole was found, and a hydrogen-like model with a calculated band mass of 0.3 free-electron masses binds it by roughly 0.019 eV. No positive state was found to be stable in the gap.", "Counting from the valence-band top, the study from r²SCAN+rVV10's energies, in the same gap, has (0/−1) shallow, about 0.019 eV from the valence-band top by a hydrogen-like model.", "At a charge of −1, its 4 nearest Te (at first 2.58 to 2.68 Å away) move about 0.05 Å inwards, its 2 nearest Cu (at first 2.64 Å away) move by under 0.05 Å on average, and its nearest Zr (at first 2.86 Å away) moves about 0.05 Å inwards.", "In HSE06 some of the charge is in a band at a charge of 0, so that state is left out.", "These further numbers aren't settled. A state at a charge of 0 isn't counted, since some of the charge is in a band. If it is counted, then by HSE06's own states, at 0 and −1, (0/−1) lies 0.16 eV inside the valence band. The energy of so spread a hole depends on the cell. At its one k-point, the perfect crystal's highest filled level lies 0.44 eV below the valence-band top, and the hole gains up to 0.11 eV by exchange with itself.", "With so narrow a gap in r²SCAN the bands are far from parabolic, so the band mass is rough, and so is a shallow level's depth.", "In r²SCAN+rVV10 the crystal's bands meet or nearly do, so its step to the valence-band top is rough."]}, "run_times": {"this_property": ["Our DFT code, r²SCAN single point (12 atoms, 36 k-points): 10 s on 4 vCPUs (AMD EPYC).", "Our DFT code, r²SCAN single point (12 atoms, 360 k-points): 16 s on 16 vCPUs (AMD EPYC).", "Our DFT code, r²SCAN single point with band energies, 3 runs (12 atoms, 160 k-points): from 10 s (bands at 21 k-points) to 22 s (bands at 233 k-points) on 16 vCPUs (AMD EPYC), summing to 43 s.", "Our DFT code, r²SCAN single point with band energies (12 atoms, 80 k-points, bands at 4 k-points): 20 s on 4 vCPUs (AMD EPYC).", "Our DFT code, HSE06 single point with band energies, 4 runs (12 atoms, 64 k-points): from 6.2 min (bands at 3 k-points) to 8.2 min (bands at 11 k-points) on 16 vCPUs (AMD EPYC), summing to 30 min.", "Our DFT code, HSE06 single point (12 atoms, 64 k-points): 3.6 min on 16 vCPUs (AMD EPYC).", "Our DFT code, r²SCAN DFPT permittivity and Born charges with their ground state, stopped by an error (12 atoms, 36 k-points): 4.5 min on 16 vCPUs (AMD EPYC).", "Our DFT code, HSE06 DFPT permittivity and Born charges with their ground state (12 atoms, 36 k-points): 46 min on 32 vCPUs (AMD EPYC).", "Our DFT code, r²SCAN DFPT Γ-point phonons with their ground state (12 atoms, 36 k-points): 19 min on 16 vCPUs (AMD EPYC).", "pydefect, finite-size charge corrections, 8 runs: 2 to 3 s each on 4 vCPUs (AMD EPYC), summing to 22 s.", "Its runs, timed or not, include those on the perfect crystal, and the semilocal search for the defect's structures."]}}